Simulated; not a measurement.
{"formula": "Ta2Co2AlSb", "space_group": "I-42d", "property": "Seebeck coefficient against doping and temperature", "of": {"carriers": "electrons"}, "method": {"name": "Boltzmann equation at a constant relaxation time, on HSE06's bands with spin–orbit coupling, as our own script fitted them to its levels and r²SCAN's", "program": "The DFT code and BoltzTraP2 26.3.1", "known_error": "In our only tests with gaps over 1 eV in r²SCAN, on three oxides and TiCoSb, whose gaps reach 2.2 eV, it fell short of all 14 measured coefficients, typically by a third."}, "notes": ["In an intermetallic compound of a transition metal, HSE06 can make the gap far too wide.", "Each mass is that of one parabolic band with as many electrons and the same conductivity or Seebeck coefficient.", "The values without an axis are for grains of all orientations side by side.", "While one sign of carrier conducts, the coefficient depends on how the relaxation time changes with energy, and not on its length. The second set of values has scattering in proportion to the density of states, which in doped crystals missed measurements by more, nearly always falling short, and sometimes had the wrong sign.", "Doping only moves the Fermi level in the static crystal's bands, which is crude at 10²¹ per cm³. Phonon drag and polarons are left out, and whether the crystal can be so doped or so heated isn't calculated.", "The remaining notes are on the crystal's structure and ground state.", "r²SCAN puts the magnetic metals Cr, Fe and Co too low in energy beside many of their compounds, so one that has been made can seem unstable, most of all where that element is among its competing phases.", "In an intermetallic compound, boride, carbide or silicide of a transition metal, the gap in r²SCAN can be too wide as well as too narrow."], "caution": "Some of these results are doubtful; see the notes after them.", "structure": {"cell": {"a": 5.818, "c": 11.63}, "sites": [["Ta", "8c", 0, 0, 0.2434], ["Co", "8d", 0.2466, 0.25, 0.125], ["Al", "4a", 0, 0, 0], ["Sb", "4b", 0, 0, 0.5]], "relaxed_in": "r²SCAN", "starting_structure": "a calculated one from the Open Quantum Materials Database"}, "values": {"net_doping_per_cm3": [1e+18, 1e+19, 1e+20, 1e+21], "seebeck_coefficient_microvolt_per_K": {"300 K": [-569, -373, -190, -57], "600 K": [-669, -471, -277, -112], "900 K": [-719, -530, -334, -158]}, "seebeck_coefficient_with_scattering_by_density_of_states_microvolt_per_K": {"300 K": [-483, -290, -131, -27], "600 K": [-600, -403, -215, -65], "900 K": [-652, -463, -269, -102]}, "seebeck_coefficient_by_axis_microvolt_per_K": {"a": {"300 K": [-566, -370, -190, -61], "600 K": [-672, -474, -281, -119], "900 K": [-724, -537, -341, -166]}, "c": {"300 K": [-575, -378, -192, -49], "600 K": [-663, -465, -270, -95], "900 K": [-708, -515, -318, -138]}}, "conductivity_over_relaxation_time_1e18_per_ohm_m_s": {"300 K": [0.03, 0.3, 2.9, 25], "600 K": [0.027, 0.27, 2.7, 24], "900 K": [0.025, 0.25, 2.5, 23]}, "conductivity_over_relaxation_time_by_axis_1e18_per_ohm_m_s": {"a": {"300 K": [0.03, 0.3, 2.9, 25], "600 K": [0.027, 0.27, 2.7, 24], "900 K": [0.026, 0.26, 2.5, 24]}, "c": {"300 K": [0.031, 0.31, 3.0, 26], "600 K": [0.028, 0.28, 2.7, 23], "900 K": [0.024, 0.24, 2.4, 20]}}, "undoped_seebeck_coefficient_microvolt_per_K": {"600 K": -115, "900 K": -246}, "undoped_seebeck_coefficient_with_scattering_by_density_of_states_microvolt_per_K": {"600 K": 26, "900 K": -214}, "undoped_seebeck_coefficient_by_axis_microvolt_per_K": {"a": {"600 K": 46, "900 K": -160}, "c": {"600 K": -592, "900 K": -482}}, "undoped_conductivity_over_relaxation_time_1e18_per_ohm_m_s": {"600 K": 2.5e-05, "900 K": 0.0035}, "undoped_conductivity_over_relaxation_time_by_axis_1e18_per_ohm_m_s": {"a": {"600 K": 2.9e-05, "900 K": 0.0039}, "c": {"600 K": 1.9e-05, "900 K": 0.0028}}, "undoped_carriers_of_each_sign_per_cm3": {"600 K": 510000000000000.0, "900 K": 8.9e+16}, "fermi_level_above_the_conduction_band_bottom_eV": {"300 K": [-0.1, -0.04, 0.04, 0.18], "600 K": [-0.26, -0.14, -0.02, 0.17], "900 K": [-0.45, -0.27, -0.09, 0.14]}, "conductivity_mass_in_electron_masses": {"300 K": [0.93, 0.93, 0.96, 1.1], "600 K": [1.0, 1.0, 1.0, 1.2], "900 K": [1.1, 1.1, 1.1, 1.2]}, "seebeck_mass_in_electron_masses": {"300 K": [1.8, 1.8, 1.9, 1.9], "600 K": [1.9, 1.9, 2.0, 2.1], "900 K": [2.1, 2.1, 2.1, 2.2]}, "highest_power_factor_over_relaxation_time_1e10_W_per_m_K2_s": {"300 K": 12, "600 K": 31, "900 K": 57}, "doping_at_that_power_factor_per_cm3": {"300 K": 3e+20, "600 K": 6e+20, "900 K": 1e+21}, "seebeck_coefficient_at_that_power_factor_microvolt_per_K": {"300 K": -129, "600 K": -142, "900 K": -158}, "gap_of_these_bands_eV": 1.31}, "ground_state": {"method": "r²SCAN", "program": "dft", "energy_above_hull_meV_per_atom": 51, "magnetic_order": "none"}, "notes_on_the_results": {"notes": ["The bands are r²SCAN's, corrected by a fit to HSE06's own levels at 35 k-points. Near the edges the fit misses a point that is left out of it by about 6 meV, on average.", "The bands have a gap of 1.31 eV, against a gap of 1.05 eV in r²SCAN with spin–orbit coupling.", "Within 0.3 eV of their bottom, the conduction bands have minima at Γ (one valley), at the zone-boundary point k = (0, 0, 1) (one valley, shared by 2 bands, 0.02 eV higher) and at a point near k = (0, 0, 0.58) (2 valleys, in one spin–orbit branch, 0.29 eV higher). Here k is in the reciprocal axes of the conventional cell. Valleys with a barrier of under 15 meV between them count as one. Where the coupling parts the spins, a valley that is named for a point may lie beside it. Where two bands cross, the interpolation can make the crossing look like a valley.", "The sums count the calculated bands' states within 1.2 eV of the band edges, with BoltzTraP2's limit on the Fermi function's argument (fd._FD_XMAX) set to 60. For the second set, our script finds the mean squared velocity at each energy in bins of 0.005 meV, on up to eight randomly shifted k-meshes.", "BoltzTraP2 interpolated the bands from 120 k-points that symmetry leaves distinct, and misses further points near the edges by about 2 meV. As a check, the sums were repeated with those further points in the interpolation, with other random shifts. That changes the given tables of Seebeck coefficients and conductivities by 6% or less, with a coefficient's size taken as at least 86 μV/K and at most 500.", "The undoped values hang on the gap, and the coefficient above all on the assumption that electrons and holes have the same relaxation time. At 600 K the two sets disagree even in its sign, so the bands alone don't settle it. At 600 and 900 K they hold only for a perfect crystal, since a real one's defects can outnumber so few carriers. At 300 K so few carriers cross the gap that they aren't given.", "The highest power factor is sought among the dopings of 10¹⁷ to 10²¹ per cm³ that give the coefficient the carriers' own sign, and leave the Fermi level within 0.5 eV of the gap. At 900 K it is still rising at one of those limits."]}, "run_times": {"this_property": ["r²SCAN+SOC single point with band energies, 5 runs (12 atoms, 75 k-points): from 19 s (bands at 5 k-points) to 54 s (bands at 27 k-points) on 16 vCPUs (Intel Xeon), summing to 3.3 min.", "Gaussian-process model of a hybrid's correction to the bands, 3 runs: 2 to 3 s each on 4 vCPUs, summing to 7 s.", "HSE06+SOC single point with band energies, 2 runs (12 atoms, 16 k-points, light settings): 5.2 min (bands at 12 k-points) and 5.3 min (bands at 18 k-points) on 16 vCPUs (Intel Xeon).", "BoltzTraP2, band interpolation and Boltzmann transport, 2 runs (12 atoms, 32 bands): 61 s (152 irreducible k-points) and 75 s (120 irreducible k-points) on 4 vCPUs (Intel Xeon).", "BoltzTraP2, band interpolation and search for valleys (12 atoms, 32 bands, 120 irreducible k-points): 4 s on 4 vCPUs (AMD EPYC).", "Together these used 3.8 vCPU-hours."]}}